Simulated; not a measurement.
{"material": "amorphous SiO₂/largely crystalline HfO₂ with an oxide layer of Ac", "family": "dipole layers between amorphous silica and largely crystalline hafnia", "design": {"dopant": "Ac", "codopant": null, "share": 50}, "added_cations_1e14_per_cm2": {"Ac": 7.26}, "method": "Learned potentials made this structure. NEP89 quenched the two films, and PET-MAD relaxed them, and then, with every mass set to 25 u, melted the middle of the stack at 5000 K, held it at 3200 K for 4.5 ps, cooled it to 1400 K in 9 ps and then to 100 K, and relaxed it. r²SCAN at 500 eV (PAW, Γ point, dipole correction) then relaxed it for up to 12 steps, towards 0.12 eV/Å. Atoms tagged 0 stayed where the potentials put them, and those tagged 2 moved as one body. The undoped stacks' and crystalline oxides' values were calculated beforehand in the DFT code, with the same PAW files. A threshold shift is the vacuum step of a blank, which is the same stack with a layer of HfO₂, less this stack's.", "check_against_measurements": "This method missed its check: for six elements, differences between mean shifts were 0.32 V off, where 0.25 was allowed and predicting no change gives 0.44. That supports a large change's direction, and not its size. The other quantities are unchecked. No measured shift was compared for Ac.", "limits": "There is no silicon channel, gate metal or fixed charge, and the layer was put at the interface by hand. The potentials have no explicit long-range electrostatics. PET-MAD's energies favour large dipoles more than r²SCAN's do, so it probably exaggerates differences between layers. The slab's free faces can set its gap. The melt's height is fixed by an assumed volume for each oxide, which the added thickness mostly repeats.", "note": "This is one small glass. Its step scatters from glass to glass by 0.6 to 1.2 V, depending on the layer, so only the mean of many is a prediction. A state's shares are as the DFT code divides it among the atoms, and another division would give other shares.", "zero_of_the_shifts": "The blank only adds HfO₂ to HfO₂, which should shift nothing, yet its vacuum step lies 0.26 ± 0.05 V from that of the stack with no layer, for an unknown cause. So the zero of these shifts is unsure by about that much, and those from the blank were mostly more negative than the measured ones.", "threshold_shift_of_all_cells_V": {"mean": -0.705, "standard_error": 0.076, "cells": 128, "mean_from_the_stack_with_no_layer": -0.44}, "r2SCAN": {"vacuum_step_hafnia_less_silica_eV": -0.661, "slab_gap_eV": 4.258, "highest_filled_state_shares": {"O": 0.95, "Si": 0.0, "Hf": 0.05, "Ac": 0.0}, "lowest_empty_state_shares": {"O": 0.55, "Si": 0.02, "Hf": 0.38, "Ac": 0.05}, "threshold_shift_V": -1.196, "largest_force_left_eV_per_angstrom": 0.057, "dopants": {"Ac": {"effective_coordination_number": 5.79, "oxygen_bond_angstrom": 2.546, "share_of_its_oxygens_on_Si": 0.27, "share_of_its_oxygens_on_Hf": 0.7}}, "Si_O_Si_bridges": 45, "oxygens_on_one_Si": 6, "O_O_bonds": 0}, "structure_from_the_learned_potentials": {"cell_angstrom": [10.5, 10.5, 30.0], "elements": "O O Si O Si O O O O O Si Si O O O O O O O Si O O Si O O O O O Si O O O O Si O Si O Si O O Si O O O Si O O O Si O Si Si Si Si Si O O O O O O O O O Si Si Si Si O Si O Si Hf O O O Hf Hf O O O O O O Hf Hf O O O O O O O O O O O O O O O Hf Hf O O Hf Hf O O Hf Hf O O O Hf O O Hf Hf Hf O Hf O O O O O Hf O O Hf Hf O Hf O O O O Hf Hf O O Hf Hf O O O Ac O O O Ac Ac O Ac O Ac O Ac O O Ac O Ac", "tags": "00010011011110000011101100110101000001010110010010111111110011111000000011221221212122212111122122222211211112222122112211212112221121111212111211111111111111111111", "positions_angstrom": [[3.497, 2.172, 6.295], [4.709, 10.22, 8.622], [0.591, 2.062, 8.657], [7.427, 2.546, 9.401], [2.102, 1.363, 6.305], [1.678, 7.81, 5.197], [0.808, 2.128, 10.312], [2.888, 3.526, 11.199], [9.574, 1.588, 8.313], [8.747, 0.536, 10.536], [6.84, 3.992, 9.764], [9.144, 5.301, 11.586], [5.5, 3.818, 10.637], [1.025, 2.388, 5.639], [9.637, 4.157, 6.388], [4.038, 8.484, 5.849], [7.383, 0.137, 8.264], [5.687, 0.768, 6.455], [4.705, 8.249, 10.69], [4.215, 4.502, 11.302], [10.07, 6.03, 10.438], [10.448, 8.305, 8.93], [4.524, 1.024, 9.545], [7.873, 4.716, 10.784], [1.365, 6.654, 7.577], [8.922, 6.267, 8.008], [8.169, 7.773, 10.272], [2.292, 7.817, 9.87], [2.509, 8.99, 5.955], [8.319, 9.367, 12.471], [2.26, 10.498, 5.43], [2.985, 1.103, 9.901], [4.19, 7.248, 8.226], [8.236, 1.189, 9.132], [9.948, 6.637, 5.662], [6.011, 10.142, 7.596], [7.526, 5.428, 5.968], [3.811, 7.258, 9.782], [5.747, 3.474, 6.37], [4.621, 9.825, 12.829], [4.978, 2.168, 6.909], [9.872, 4.167, 12.527], [10.105, 2.72, 14.921], [4.911, 2.234, 8.552], [9.001, 5.64, 6.516], [6.358, 7.701, 12.523], [5.216, 6.1, 6.33], [1.629, 1.094, 7.853], [9.152, 3.06, 13.655], [0.963, 3.523, 8.017], [4.825, 8.278, 12.304], [9.391, 7.097, 9.346], [4.512, 0.916, 12.469], [2.288, 2.035, 10.994], [7.889, 7.913, 11.896], [3.827, 5.785, 10.403], [4.45, 4.865, 12.834], [8.795, 1.552, 12.984], [6.573, 4.87, 8.422], [2.074, 9.091, 7.508], [5.015, 1.756, 13.712], [5.25, 1.076, 11.016], [0.206, 10.327, 12.474], [2.844, 1.234, 12.355], [9.216, 0.234, 12.066], [6.244, 4.941, 6.815], [4.938, 7.596, 6.857], [1.471, 7.997, 8.503], [6.199, 8.6, 7.13], [1.042, 6.544, 5.978], [1.518, 5.007, 5.695], [0.704, 3.779, 6.414], [10.0, 6.61, 20.631], [3.781, 2.414, 20.193], [6.341, 6.539, 22.988], [9.841, 4.016, 22.798], [6.758, 3.46, 17.794], [8.091, 5.423, 23.28], [8.087, 9.302, 24.734], [8.474, 5.219, 21.087], [6.341, 4.014, 22.796], [8.415, 8.065, 20.358], [2.841, 6.538, 22.99], [6.383, 10.033, 19.23], [4.59, 5.424, 23.28], [1.089, 0.176, 23.266], [8.094, 6.864, 24.8], [8.267, 2.237, 17.269], [9.84, 1.295, 22.98], [9.922, 2.85, 19.849], [6.867, 2.979, 19.839], [2.743, 9.982, 18.662], [4.301, 5.226, 21.074], [4.588, 9.303, 24.738], [4.591, 6.863, 24.803], [8.018, 5.022, 17.49], [6.338, 9.266, 22.784], [4.589, 4.05, 24.749], [9.841, 6.541, 22.978], [4.589, 1.608, 24.795], [9.841, 9.269, 22.782], [6.342, 8.013, 24.37], [6.27, 8.729, 20.673], [4.675, 10.439, 21.124], [2.841, 9.264, 22.784], [8.067, 7.069, 18.022], [8.548, 3.099, 21.073], [1.619, 5.04, 16.419], [5.635, 3.483, 16.027], [1.09, 5.424, 23.279], [9.841, 8.011, 24.365], [1.091, 4.05, 24.751], [1.09, 1.607, 24.797], [1.045, 5.298, 21.153], [2.841, 8.012, 24.371], [2.84, 1.29, 22.978], [2.742, 4.907, 18.886], [3.533, 4.388, 16.987], [9.841, 2.757, 24.378], [6.34, 2.756, 24.376], [6.962, 7.352, 16.363], [2.174, 0.679, 17.179], [8.089, 4.049, 24.752], [9.974, 6.26, 18.659], [2.839, 4.014, 22.795], [6.289, 7.279, 19.08], [1.347, 7.464, 14.832], [4.589, 0.174, 23.264], [1.086, 6.862, 24.8], [6.34, 1.291, 22.982], [5.108, 1.529, 15.727], [2.787, 4.024, 20.708], [8.09, 1.607, 24.798], [2.641, 9.301, 20.617], [1.078, 9.993, 15.992], [0.369, 1.288, 17.751], [1.252, 0.138, 21.128], [1.089, 9.302, 24.737], [4.444, 6.304, 19.334], [8.09, 0.177, 23.265], [5.214, 4.852, 18.162], [8.072, 0.928, 21.155], [5.499, 1.42, 19.909], [2.84, 2.756, 24.374], [8.615, 6.565, 12.54], [4.02, 5.561, 15.464], [5.393, 1.697, 17.938], [5.346, 8.964, 17.131], [3.662, 7.544, 13.116], [3.578, 7.327, 17.851], [3.063, 2.463, 16.57], [1.993, 9.498, 13.833], [10.239, 3.714, 17.509], [1.05, 8.082, 20.17], [2.221, 5.538, 13.979], [4.364, 7.971, 20.583], [1.242, 7.534, 17.276], [6.58, 0.226, 15.834], [6.246, 5.456, 14.532], [7.805, 3.804, 14.07], [9.167, 8.766, 17.6], [9.045, 0.424, 15.99], [3.743, 10.472, 15.877], [9.744, 10.343, 19.848]]}, "structure_after_r2SCAN": {"cell_angstrom": [10.5, 10.5, 30.0], "elements": "O O Si O Si O O O O O Si Si O O O O O O O Si O O Si O O O O O Si O O O O Si O Si O Si O O Si O O O Si O O O Si O Si Si Si Si Si O O O O O O O O O Si Si Si Si O Si O Si Hf O O O Hf Hf O O O O O O Hf Hf O O O O O O O O O O O O O O O Hf Hf O O Hf Hf O O Hf Hf O O O Hf O O Hf Hf Hf O Hf O O O O O Hf O O Hf Hf O Hf O O O O Hf Hf O O Hf Hf O O O Ac O O O Ac Ac O Ac O Ac O Ac O O Ac O Ac", "tags": "00010011011110000011101100110101000001010110010010111111110011111000000011221221212122212111122122222211211112222122112211212112221121111212111211111111111111111111", "positions_angstrom": [[3.497, 2.172, 6.295], [4.709, 10.22, 8.622], [0.591, 2.062, 8.657], [7.444, 2.558, 9.377], [2.102, 1.363, 6.305], [1.678, 7.81, 5.197], [0.798, 2.115, 10.291], [2.877, 3.497, 11.053], [9.574, 1.588, 8.313], [8.677, 0.499, 10.506], [6.841, 3.988, 9.761], [9.146, 5.308, 11.545], [5.499, 3.813, 10.607], [1.025, 2.388, 5.639], [9.637, 4.157, 6.388], [4.038, 8.484, 5.849], [7.383, 0.137, 8.264], [5.687, 0.768, 6.455], [4.751, 8.247, 10.634], [4.186, 4.48, 11.233], [10.087, 6.035, 10.403], [10.448, 8.305, 8.93], [4.508, 1.021, 9.531], [7.876, 4.756, 10.728], [1.365, 6.654, 7.577], [8.922, 6.267, 8.008], [8.178, 7.793, 10.252], [2.298, 7.823, 9.866], [2.509, 8.99, 5.955], [8.428, 9.357, 12.474], [2.26, 10.498, 5.43], [2.968, 1.032, 9.885], [4.19, 7.248, 8.226], [8.236, 1.189, 9.132], [9.948, 6.637, 5.662], [6.011, 10.142, 7.596], [7.526, 5.428, 5.968], [3.818, 7.256, 9.78], [5.747, 3.474, 6.37], [4.672, 9.866, 12.75], [4.978, 2.168, 6.909], [9.909, 4.15, 12.409], [10.015, 2.804, 14.808], [4.911, 2.234, 8.552], [9.001, 5.64, 6.516], [6.403, 7.757, 12.479], [5.216, 6.1, 6.33], [1.629, 1.094, 7.853], [9.093, 3.092, 13.523], [0.963, 3.523, 8.017], [4.867, 8.315, 12.253], [9.39, 7.105, 9.344], [4.546, 0.954, 12.41], [2.28, 1.999, 10.963], [7.937, 7.928, 11.885], [3.814, 5.764, 10.324], [4.359, 4.848, 12.753], [8.794, 1.538, 12.92], [6.573, 4.87, 8.422], [2.074, 9.091, 7.508], [5.073, 1.864, 13.568], [5.27, 1.096, 10.955], [0.282, 10.432, 12.209], [2.87, 1.259, 12.328], [9.248, 0.246, 11.996], [6.244, 4.941, 6.815], [4.938, 7.596, 6.857], [1.471, 7.997, 8.503], [6.199, 8.6, 7.13], [1.042, 6.544, 5.978], [1.518, 5.007, 5.695], [0.704, 3.779, 6.414], [9.787, 6.674, 20.333], [3.612, 2.495, 19.935], [6.095, 6.6, 22.686], [9.595, 4.077, 22.497], [6.566, 3.514, 17.565], [7.844, 5.484, 22.979], [7.84, 9.363, 24.432], [8.234, 5.272, 20.806], [6.095, 4.075, 22.495], [8.171, 8.093, 20.08], [2.594, 6.599, 22.688], [6.147, 10.07, 18.982], [4.344, 5.485, 22.978], [0.843, 0.237, 22.964], [7.848, 6.924, 24.499], [8.047, 2.285, 17.03], [9.594, 1.356, 22.678], [9.69, 2.87, 19.596], [6.659, 3.051, 19.596], [2.574, 10.044, 18.371], [4.056, 5.282, 20.816], [4.342, 9.364, 24.436], [4.344, 6.924, 24.502], [7.769, 5.089, 17.149], [6.091, 9.328, 22.483], [4.342, 4.11, 24.448], [9.594, 6.602, 22.677], [4.342, 1.669, 24.493], [9.594, 9.33, 22.481], [6.095, 8.074, 24.069], [6.065, 8.748, 20.391], [4.4, 10.511, 20.846], [2.594, 9.325, 22.482], [7.846, 7.114, 17.757], [8.326, 3.152, 20.806], [1.447, 5.056, 16.161], [5.452, 3.522, 15.833], [0.843, 5.485, 22.977], [9.594, 8.072, 24.064], [0.845, 4.111, 24.449], [0.844, 1.668, 24.495], [0.808, 5.361, 20.877], [2.594, 8.073, 24.069], [2.593, 1.351, 22.677], [2.512, 4.967, 18.636], [3.344, 4.425, 16.764], [9.594, 2.818, 24.076], [6.094, 2.817, 24.075], [6.776, 7.444, 16.11], [1.95, 0.712, 16.892], [7.843, 4.11, 24.451], [9.736, 6.273, 18.388], [2.592, 4.075, 22.493], [6.061, 7.321, 18.803], [1.178, 7.471, 14.56], [4.342, 0.235, 22.963], [0.839, 6.923, 24.499], [6.094, 1.352, 22.68], [4.92, 1.578, 15.566], [2.56, 4.064, 20.422], [7.844, 1.668, 24.497], [2.443, 9.369, 20.31], [0.868, 10.0, 15.734], [0.167, 1.287, 17.536], [1.052, 0.2, 20.843], [0.842, 9.363, 24.435], [4.216, 6.352, 19.072], [7.844, 0.238, 22.963], [5.01, 4.886, 17.959], [7.795, 0.973, 20.875], [5.324, 1.469, 19.669], [2.594, 2.817, 24.073], [8.653, 6.573, 12.503], [3.876, 5.603, 15.296], [5.193, 1.737, 17.718], [5.091, 9.019, 16.901], [3.707, 7.566, 13.034], [3.341, 7.369, 17.616], [2.867, 2.49, 16.339], [1.964, 9.483, 13.646], [10.055, 3.744, 17.233], [0.812, 8.147, 19.877], [2.084, 5.523, 13.78], [4.147, 8.024, 20.324], [0.991, 7.572, 17.012], [6.364, 0.255, 15.651], [6.154, 5.508, 14.461], [7.739, 3.869, 13.784], [8.981, 8.801, 17.356], [8.84, 0.421, 15.754], [3.527, 10.533, 15.574], [9.539, 10.407, 19.551]]}, "run_times": ["melt and quench of 2 cells with the learned potential PET-MAD, 64 runs (164 atoms): 2,915 to 5,634 s each on 4 vCPUs (AMD EPYC, Intel Xeon).", "r²SCAN relaxation, 128 runs (164 atoms): 361 to 2,056 s each on 16 vCPUs (AMD EPYC, Intel Xeon).", "HSE06 single point, 4 runs (164 atoms): 862 to 1,192 s each on 16 vCPUs (AMD EPYC)."]}